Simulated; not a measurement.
{"formula": "TiVC", "space_group": "P3m1", "property": "electric field gradients and quadrupole couplings", "method": {"name": "r²SCAN", "program": "dft", "known_error": "In our tests on 74 crystals, none a known magnet or with a U, 83 quadrupole couplings lay typically 10% from the measured ones, but small ones can be far off, and in four salts with nearly degenerate d orbitals Fe's Mössbauer splittings were mostly 1.6 to 3 times too large."}, "notes": ["The gradients are for atoms at rest. Vzz is the tensor's principal value of largest size. A coupling is the size of eQVzz/h, for the isotope's tabulated quadrupole moment Q (Stone, IAEA, INDC(NDS)-0833, 2021).", "The gradients are those of the magnetic state, whose order, uneven filling of the orbitals or slight distortion can give a site a gradient or an asymmetry that the structure's symmetry forbids. Where it makes a site's atoms differ, the largest is given. An NQR line leaves out the hyperfine field of that order, which would split it."], "caution": "Some of these results are doubtful; see the notes after them.", "values": {"sites": {"Ti": {"Vzz_1e21_V_per_m2": 0.0}, "V": {"Vzz_1e21_V_per_m2": -1.2, "asymmetry": 0.0, "Vzz_axis": "along c", "isotope": "51V", "quadrupole_coupling_size_MHz": 1.51, "highest_NQR_line_MHz": 0.325}, "C": {"Vzz_1e21_V_per_m2": 0.08, "asymmetry": 0.0}}}, "structure": {"cell": {"a": 2.958, "c": 4.703}, "sites": [["Ti", "1a", 0, 0, 0], ["V", "1b", "1/3", "2/3", 0.4965], ["C", "1c", "2/3", "1/3", 0.2646]], "relaxed_in": "r²SCAN", "starting_structure": "a calculated one from the Alexandria database"}, "ground_state": {"method": "r²SCAN", "program": "dft", "energy_above_hull_meV_per_atom": 97, "magnetic_order": "ferromagnetic"}, "notes_on_the_results": {"notes": ["By Löwdin's projections, V's d orbitals hold 3.84 electrons, and dxy + dx²−y² − (dxz + dyz)/2 − dz² is −0.08, with z along the axis of Vzz. These counts move charge from anions to cations, so they compare only between sites with like neighbours, and to about 0.03 electron. A positive imbalance makes Vzz more positive, but uneven p orbitals, which aren't counted, often outweigh it.", "At Ti, Vzz is under 0.005 in size, and is counted as zero.", "At C, a coarser mesh of k-points may change the gradient by up to a quarter, or by 0.04 × 10²¹ V/m² where it is small.", "The remaining notes are on the crystal's structure and ground state.", "DFT often gives a metal weak moments that the real one lacks, so this one's may not be real."]}, "run_times": {"this_property": ["r²SCAN single point with electric field gradients, 2 runs (3 atoms, spin-polarised): 45 s (12,150 k-points) and 86 s (34,656 k-points) on 16 vCPUs (AMD EPYC).", "r²SCAN single point (3 atoms, 6,776 k-points, spin-polarised): 46 s on 4 vCPUs (AMD EPYC).", "Together these used 38 vCPU-minutes."]}}